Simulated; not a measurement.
{"formula": "CaAu6Sb2", "space_group": "C2/m", "property": "electric field gradients and quadrupole couplings", "method": {"name": "r²SCAN", "program": "dft", "known_error": "These runs use's own PAW data, which differ from the ground state's."}, "notes": ["The gradients are for atoms at rest. Vzz is the tensor's principal value of largest size. A coupling is the size of eQVzz/h, for the isotope's tabulated quadrupole moment Q (Stone, IAEA, INDC(NDS)-0833, 2021). A site's number counts its element's sites in the structure's order.", "Spin–orbit coupling is left out, which can move the gradients at and beside Au and Sb. In our tests it moved some heavy elements' by next to nothing, and Bi's in Bi₂Se₃ by over half."], "caution": "Some of these results are doubtful; see the notes after them.", "values": {"sites": {"Ca": {"Vzz_1e21_V_per_m2": 1.7, "asymmetry": 0.82, "isotope": "43Ca", "quadrupole_coupling_size_MHz": 1.68, "highest_NQR_line_MHz": 0.333}, "Au1": {"Vzz_1e21_V_per_m2": -27.9, "asymmetry": 0.94, "Vzz_axis": "along b", "isotope": "197Au", "quadrupole_coupling_size_MHz": 369, "highest_NQR_line_MHz": 210}, "Au2": {"Vzz_1e21_V_per_m2": 25.5, "asymmetry": 0.45, "Vzz_axis": "at 90° to its shortest bond (to Au)", "isotope": "197Au", "quadrupole_coupling_size_MHz": 337, "highest_NQR_line_MHz": 174}, "Sb": {"Vzz_1e21_V_per_m2": 9.05, "asymmetry": 0.82, "isotope": "121Sb", "quadrupole_coupling_size_MHz": 119, "highest_NQR_line_MHz": 32.4}}}, "structure": {"cell": {"a": 7.602, "b": 13.815, "c": 4.35, "beta": 116.77}, "sites": [["Ca", "2a", 0, 0, 0], ["Au", "4i", 0.3245, 0, 0.6833], ["Au", "8j", 0.1929, 0.172, 0.7742], ["Sb", "4h", 0, 0.3474, 0.5]], "relaxed_in": "r²SCAN", "starting_structure": "a calculated one from the Alexandria database"}, "ground_state": {"method": "r²SCAN", "program": "dft", "energy_above_hull_meV_per_atom": 97, "magnetic_order": "none"}, "notes_on_the_results": {"notes": ["By Löwdin's projections in the DFT code, Au1's d orbitals hold 9.68 electrons, and dxy + dx²−y² − (dxz + dyz)/2 − dz² is +0.07, with z along the axis of Vzz; Au2's d orbitals hold 9.72 electrons, and dxy + dx²−y² − (dxz + dyz)/2 − dz² is −0.05, with z along the axis of Vzz. These counts move charge from anions to cations, so they compare only between sites with like neighbours, and to about 0.03 electron. A positive imbalance makes Vzz more positive, but uneven p orbitals, which aren't counted, often outweigh it.", "The gradient at Au1 and Au2 is less sure than the known error says. Those of linear gold(I) were 11 to 38% too small, and those of square-planar gold(III) up to 1.9 mm/s off, most of all where the measured one is near zero.", "At Ca and Sb, a coarser mesh of k-points may change the gradient by up to a quarter, or by 0.04 × 10²¹ V/m² where it is small.", "Where the asymmetry is near 1, Vzz's sign and axis say little."]}, "run_times": {"this_property": ["r²SCAN single point with electric field gradients (9 atoms, 2,100 k-points): 70 s on 16 vCPUs (Intel Xeon).", "r²SCAN single point with electric field gradients on a coarser k-mesh as a check (9 atoms, 975 k-points): 4.0 min on 4 vCPUs (Intel Xeon).", "r²SCAN single point (9 atoms, 468 k-points): 30 s on 16 vCPUs (Intel Xeon).", "Together these used 43 vCPU-minutes."]}}